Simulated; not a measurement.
{"step": "CO* → C* + O*", "face": "Mo(110)", "about": "Part of a network of reactions for the thermal atomic layer deposition of Mo on itself. The slab was cut from the crystal at rev-vdW-DF2's lattice (a = 3.149 Å), and is 6.7 Å thick, with its lowest 50% of atoms held. In rev-vdW-DF2's tests of this slab with Cl, CO and an adatom, a finer k-mesh than the energies' moved an energy of adsorption by up to 0.03 eV (1.5%), a wider cell (where the site was the same) by 0.02 eV (0.8%), and more held layers by 0.02 eV (0.9%), where the percentages are of those energies' mean size. ", "method": "Plane-wave PAW DFT in our DFT code. rev-vdW-DF2 made the structures and vibrations, from starts that learned potentials proposed, and r²SCAN+rVV10, optB88-vdW and RPBE are single points on those structures. optB88-vdW is close kin to rev-vdW-DF2, so their agreement shows little, and RPBE has no dispersion, so it binds large fragments too weakly. A star marks what is adsorbed. Each fragment is alone in its cell on a clean face, where a film that grows is crowded and rough. Energies are electronic, with no zero-point energy unless they say so. The slab is Mo64, with its lowest 32 atoms held, in a cell of 1.12 nm² by 22.5 Å, with a dipole correction. Its k-mesh is 2×2 shifted for structures and 3×3 for energies, which are extrapolated from a Gaussian smearing of 0.2 eV. Each energy had a search for lower electronic states. rev-vdW-DF2's also tested for a magnet, and the other methods have spin only where it found one. Wavenumbers are with the slab held still, so by the reduced mass the stretch of a bond to one of its atoms is too low, by up to about half where that atom is much the lighter. Reactants and products are each at their lowest found, and apart, from runs that aren't among those timed here. Free molecules and solids were relaxed in rev-vdW-DF2 too, in cells and meshes of their own, and each method has one cutoff for them and the slab. Atoms count as bonded within 1.22 times the sum of their covalent radii plus 0.1 Å, and hollows of different stacking aren't told apart.", "search": "The learned potential PET-MAD began 18 scans and 40 guesses with the bonds half made, and refined the lowest, which it also tried at 24 other places. Another learned potential climbed from 32 copies of the lowest tops. DFT tried 3 of the lowest paths, and a lower one may exist. Moves between sites and conformers are taken to be faster than the step. One calculator jumped between all these structures, which is the likely cause of any warning on its trajectory's energy.", "known_errors": ["Against 15 barriers of small molecules on Ru, Rh, Ir and NiAl, derived from measurements (three are those of functionals that match molecular beams, one of them RPBE), the mean absolute error was 0.41 eV (46% of the mean size) in rev-vdW-DF2, 0.50 (55%) in r²SCAN+rVV10, 0.35 (39%) in optB88-vdW and 0.16 (18%) in RPBE. On average rev-vdW-DF2 put the 7 from the gas 0.56 eV (77%) too low, the 5 splittings on the surface 0.29 eV (31%) too low and the 3 recombinations 0.28 eV (22%) too high. In rev-vdW-DF2, 29 differences between them of over 0.2 eV (0.87 on average) were 58% off, and 86% had the right sign. So rev-vdW-DF2 missed our pass mark (0.2 eV and 25%, with differences under 50% off and 85% right in sign). RPBE met it. Trends between faces are barely tested. No measured case had a halogen, a precursor or a large ligand, or was on Mo or a silicide.", "A random 162 steps were searched again on PET-MAD alone, about three times as hard and from another seed. In rev-vdW-DF2 its top was over 0.1 eV lower (about 14% of a typical barrier) in 24, and that much higher in 11. Only 10 of the lower ones were converged saddles that lead to the products, and those were at most 0.5 eV lower.", "As a test of the program alone, VASP made r²SCAN+rVV10 single points on the same structures for 1099 steps of smaller fragments without spin. Its barriers differed from our DFT code's by a mean 0.004 eV (0.6% of their mean size), and by at most 0.03."], "outcome": "The top is a saddle that was converged on DFT's forces, with a negative curvature along its mode. DFT relaxations from its two sides gave the structures before and after it. Those could stop at 0.05 eV/Å, so either may be a shelf and no true minimum.", "top_above_the_reactants_eV": {"rev-vdW-DF2": 0.83, "r²SCAN+rVV10": 0.9, "optB88-vdW": 0.82, "RPBE": 1.03, "range": "0.21 eV, 23% of their mean size (0.08 eV without RPBE)"}, "top_above_the_free_molecule_eV": {"rev-vdW-DF2": -1.14, "r²SCAN+rVV10": -1.26, "optB88-vdW": -1.08, "RPBE": -0.42, "range": "0.84 eV, 86% of their mean size (0.18 eV without RPBE)", "signs": "agree"}, "reaction_energy_eV": {"rev-vdW-DF2": -1.73, "r²SCAN+rVV10": -1.88, "optB88-vdW": -1.71, "RPBE": -1.4, "range": "0.48 eV, 29% of their mean size (0.17 eV without RPBE)", "signs": "agree"}, "rates": {"about": "By transition-state theory, at kT/h over the highest in free energy of the top and the two sides, with no tunnelling, diffusion or count of equivalent paths. Where two fragments meet, a constant is per site, and is to be multiplied by both coverages. The adsorbate's atoms vibrate harmonically on a rigid slab, with imaginary modes and those under 50 cm⁻¹ raised to that, which understates the entropy of what is loosely bound.", "°C": [200, 300, 400], "forward": {"rev-vdW-DF2_zero_point_change_to_the_top_eV": -0.05, "rev-vdW-DF2_prefactor_over_the_top_at_300_°C_per_s": "1.6e+12", "log10_rate_constant_per_s": {"rev-vdW-DF2": [3.9, 5.4, 6.4], "r²SCAN+rVV10": [3.1, 4.7, 5.8], "optB88-vdW": [4.0, 5.4, 6.4], "RPBE": [1.8, 3.6, 4.9], "range": [2.2, 1.8, 1.5], "range_without_RPBE": [0.9, 0.7, 0.6]}}, "backward": {"rev-vdW-DF2_zero_point_change_to_the_top_eV": -0.04, "rev-vdW-DF2_prefactor_over_the_top_at_300_°C_per_s": "1.3e+13", "log10_rate_constant_per_s": {"rev-vdW-DF2": [-13.8, -9.0, -5.7], "r²SCAN+rVV10": [-16.1, -11.0, -7.4], "optB88-vdW": [-13.5, -8.8, -5.5], "RPBE": [-12.3, -7.8, -4.7], "range": [3.8, 3.2, 2.7], "range_without_RPBE": [2.6, 2.2, 1.9]}}, "from_the_gas": {"about": "Of an ideal gas that is trapped at every collision, and then either leaves or takes this step, on 15 sites a nm².", "collisions_per_site_and_s_at_10_Pa": [15000.0, 14000.0, 13000.0], "log10_chance_per_collision": {"rev-vdW-DF2": [0.0, 0.0, 0.0], "r²SCAN+rVV10": [0.0, 0.0, 0.0], "optB88-vdW": [0.0, 0.0, 0.0], "RPBE": [-0.1, -0.2, -0.5], "range": [0.1, 0.2, 0.5], "range_without_RPBE": [0.0, 0.0, 0.0]}}}, "in_rev-vdW-DF2": {"apart": {"CO*": "C to 2 Mo; O to 1 Mo", "C*": "C to 5 Mo", "O*": "O to 3 Mo"}, "along_the_path": {"before": {"eV_against_the_top_on_the_structures_mesh": -0.82, "parting_C1–O2_Å": 1.32, "bonded": "C to 4 Mo; O to 2 Mo"}, "top": {"eV_against_the_top_on_the_structures_mesh": 0.0, "parting_C1–O2_Å": 1.88, "bonded": "C to 3 Mo; O to 2 Mo"}, "after": {"eV_against_the_top_on_the_structures_mesh": -1.94, "parting_C1–O2_Å": 2.93, "bonded": "C to 3 Mo; O to 3 Mo"}}, "at_the_top": {"bonds_to_the_slab_Å": {"C1–Mo(s)": [1.97, 2.06, 2.2], "O2–Mo(s)": [2.02, 2.04]}, "bader_charge_e": -1.66, "bader_charges_e": {"C1": -0.77, "O2": -0.88}, "work_function_eV": {"clean": 4.84, "with_it": 5.07}, "d_band_centre_of_the_bonded_atoms_when_clean_eV": -0.21, "largest_move_of_a_slab_atom_Å": 0.14, "wavenumbers_cm-1": "526i 170 277 441 499 565", "structure_Å": "C1 0.00 0.00 1.19; O2 0.74 -1.70 1.52; Mo(s) -0.64 -1.77 0.05; Mo(s) -1.55 0.82 0.12; Mo(s) 1.30 0.91 0.03; Mo(s) 2.20 -1.80 0.11"}}, "notes": ["No barrier was sought between the gas and its adsorbed state."], "run_times": ["a search for a fragment's poses with the learned potential PET-MAD (66 atoms): 71 s on 16 vCPUs (AMD EPYC).", "a search for a step's saddles with the learned potential PET-MAD (66 atoms): 467 s on 16 vCPUs (AMD EPYC).", "rev-vdW-DF2 search for a saddle and its ends in our DFT code, with the learned potential PET-MAD choosing the steps, 2 runs (66 atoms): 385 to 449 s each on 16 vCPUs (AMD EPYC).", "rev-vdW-DF2 relaxation of a slab in our DFT code (64 atoms): 29 s on 16 vCPUs (AMD EPYC).", "rev-vdW-DF2 single point on a slab in our DFT code, with a search for lower electronic states, 3 runs (64 to 66 atoms): 19 to 242 s each on 16 vCPUs (AMD EPYC).", "r²SCAN+rVV10 single point on a slab in our DFT code, with a search for lower electronic states, 2 runs (64 to 66 atoms): 117 to 123 s each on 16 vCPUs (AMD EPYC).", "optB88-vdW single point on a slab in our DFT code, with a search for lower electronic states, 2 runs (64 to 66 atoms): 37 to 69 s each on 16 vCPUs (AMD EPYC).", "RPBE single point on a slab in our DFT code, with a search for lower electronic states, 2 runs (64 to 66 atoms): 32 to 34 s each on 16 vCPUs (AMD EPYC).", "searches for saddles and their ends with a learned potential, and not DFT (66 atoms): 10 s on one shared H100.", "rev-vdW-DF2 force constants of an adsorbate by finite differences in our DFT code (66 atoms): 137 s on 16 vCPUs (AMD EPYC)."]}